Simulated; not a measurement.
{"formula": "Cs2MgCd2Se4", "space_group": "C2/m", "property": "effective masses", "method": {"name": "r²SCAN+rVV10 without spin–orbit coupling or phonons, as the bare bands' conductivity masses, averaged over each edge's carriers at 300 K", "program": "The DFT code and BoltzTraP2 26.3.1", "known_error": "In our tests against HSE06 with spin–orbit coupling, r²SCAN's mean masses were 8% off for the electrons of 12 semiconductors and 13% off for the holes of nine, which were mostly too light."}, "notes": ["A carrier's mass is the harmonic mean over directions.", "The distance to the next band is the least at one k-point, among the states within 0.1 eV of the edge.", "The remaining notes are on the crystal's structure and ground state.", "The gap in r²SCAN+rVV10 is typically 20 to 30% too narrow, by our tests."], "values": {"electron_mass_mₑ": 0.24, "electron_masses_by_direction_mₑ": {"at 5° from a": 0.21, "along b": 0.23, "at 5° from the normal to the ab plane": 0.28}, "electron_density_of_states_mass_mₑ": 0.23, "effective_density_of_conduction_states_at_300_K_per_cm3": 2.8e+18, "conduction_bottom_at": "Γ", "distance_to_the_next_conduction_band_eV": 1.07, "hole_mass_mₑ": 1.3, "hole_masses_by_direction_mₑ": {"at 19° from c": 0.54, "at 19° from the normal to the bc plane": 2.3, "along b": 16}, "hole_density_of_states_mass_mₑ": 3.3, "effective_density_of_valence_states_at_300_K_per_cm3": 1.5e+20, "valence_top_at": "Γ", "distance_to_the_next_valence_band_eV": 0.01}, "structure": {"cell": {"a": 16.557, "b": 4.16, "c": 8.224, "beta": 106.61}, "sites": [["Cs", "4i", 0.1235, 0, 0.5436], ["Mg", "2a", 0, 0, 0], ["Cd", "4i", 0.3318, 0, 0.0206], ["Se", "4i", 0.2082, 0, 0.1874], ["Se", "4i", 0.4863, 0, 0.2114]], "relaxed_in": "r²SCAN+rVV10", "starting_structure": "a calculated one from the Alexandria database"}, "ground_state": {"method": "r²SCAN+rVV10", "program": "dft", "energy_above_hull_meV_per_atom": 47, "magnetic_order": "none"}, "run_times": {"this_property": ["r²SCAN+rVV10 single point with band energies, 6 runs (9 atoms, 36 k-points): from 4 s (bands at 58 k-points) to 21 s (bands at 263 k-points) on 16 vCPUs, summing to 67 s.", "r²SCAN+rVV10 single point with band energies (9 atoms, 36 k-points, bands at 1 k-point): 17 s on 4 vCPUs (Intel Xeon).", "BoltzTraP2, band interpolation and Boltzmann transport (9 atoms, 5 bands, 669 irreducible k-points): 36 s on 4 vCPUs (Intel Xeon).", "Together these used 21 vCPU-minutes."]}}